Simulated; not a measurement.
{"formula": "ZnInAlSe4", "space_group": "I-4", "property": "band gap", "method": {"name": "HSE06, without phonons or spin–orbit coupling, but for the values that name the coupling", "program": "dft", "known_error": "In our tests on 150 semiconductors to which it gave 1 to 4 eV, HSE06 missed the measured gap by 0.3 eV on average, and was up to about 1 eV too narrow in ionic ones."}, "notes": ["The change that spin–orbit coupling makes to the gap is from HSE06 made self-consistent with it.", "In our tests on 16 gaps under 4 eV, HSE06 with the coupling was 0.2 eV narrower than measured on average, and it can be 1 eV narrower in an ionic crystal."], "structure": {"cell": {"a": 5.711, "c": 10.931}, "sites": [["Zn", "2a", 0, 0, 0], ["In", "2b", 0, 0, 0.5], ["Al", "2c", 0, 0.5, 0.25], ["Se", "8g", 0.2337, 0.2449, 0.8614]], "relaxed_in": "r²SCAN+rVV10", "starting_structure": "a calculated one, made by putting other elements into a structure from the Materials Project or the Crystallography Open Database and relaxing it with the learned potential PET-OMat"}, "values": {"band_gap_eV": 2.47, "gap_type": "direct", "valence_top_at": "Γ", "conduction_bottom_at": "Γ", "least_direct_gap_eV": 2.47, "band_gap_with_spin_orbit_eV": 2.32, "least_direct_gap_with_spin_orbit_eV": 2.32}, "ground_state": {"method": "r²SCAN+rVV10", "program": "dft", "energy_above_hull_meV_per_atom": 0, "band_gap_eV": 1.97, "magnetic_order": "none"}, "run_times": {"this_property": ["HSE06 single point (7 atoms, 4×4×4 k-mesh): 15 s on 16 vCPUs (Intel Xeon).", "r²SCAN+SOC single point with band energies (7 atoms, 32 k-points, with a search for the band edges over many further k-points): 16 s on 16 vCPUs (AMD EPYC).", "HSE06+SOC single point (7 atoms, 4×4×4 k-mesh): 83 s on 16 vCPUs (AMD EPYC).", "r²SCAN single point, 2 runs (7 atoms): 8 s (4×4×4 k-mesh) and 15 s (245 k-points) on 4 vCPUs (AMD EPYC).", "r²SCAN single point with band energies, 2 runs (7 atoms, 4×4×4 k-mesh): 8 s (bands at 9 k-points) and 16 s (bands at 62 k-points) on 4 vCPUs (AMD EPYC).", "Together these used 34 vCPU-minutes."]}}